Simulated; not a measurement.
{"formula": "HgCd2SeS2", "space_group": "Cmc2_1", "property": "Pockels effect", "method": {"name": "r²SCAN perturbation theory for χ⁽²⁾, the Raman tensors and the Born charges, and r²SCAN+rVV10 finite displacements for the vibrations at Γ, in a clamped cell at 0 K and at low optical frequency", "program": "The DFT code, with our own scripts for combining those by Veithen, Gonze and Ghosez's formula", "known_error": "In our tests on three crystals whose gaps in r²SCAN are under 1.5 eV, CdSe's r was 0.9 times the measured one, GaAs's 1.4 times, and CuCl's had the wrong sign."}, "notes": ["r is in Voigt's notation, with x, y and z along a, b and c. Symmetry gives the entries that aren't listed, and all change sign in the inverted crystal.", "Each largest value is over all polarisations of the light and directions of the field. The field's sense, which isn't given, is the one that makes r positive, and its parts' signs follow that.", "A field E changes the refractive index n by −n³rE/2.", "The tests that give the known error had no compound of Hg.", "The values leave out spin–orbit coupling.", "The remaining notes are on the crystal's structure and ground state.", "Without spin–orbit coupling, a narrow gap in r²SCAN+rVV10 of a compound of Sb, Te, Hg or Tl can be too wide as well as too narrow."], "structure": {"cell": {"a": 12.623, "b": 7.278, "c": 6.87}, "sites": [["Hg", "4a", 0, 0.1774, 0], ["Cd", "8b", 0.1722, 0.3383, 0.4831], ["Se", "4a", 0, 0.1718, 0.6115], ["S", "8b", 0.1696, 0.3363, 0.114]], "relaxed_in": "r²SCAN+rVV10", "starting_structure": "a calculated one from the Alexandria database"}, "values": {"largest_r_pm_per_V": 8.24, "largest_n3r_pm_per_V": 149, "largest_n3r_over_the_permittivity_along_the_field_pm_per_V": 11.2, "of_the_largest_r": {"light_polarised": "along c", "field": "along c", "electrons_part_pm_per_V": 3.02, "ions_part_pm_per_V": 5.23, "clamped_permittivity_along_the_field": 13.3, "vibrations_that_give_most": [{"frequency_cm-1": 40, "part_pm_per_V": 1.88, "kinetic_energy": "51% on Cd, 37% on Hg and 10% on S"}, {"frequency_cm-1": 150, "part_pm_per_V": 1.07, "kinetic_energy": "77% on Se, 11% on Hg and 11% on Cd"}, {"frequency_cm-1": 24, "part_pm_per_V": 0.94, "kinetic_energy": "68% on Hg, 16% on Cd and 12% on Se"}]}, "r_pm_per_V": {"r33": 8.24, "r23": -3.94, "r42": -3.17, "r13": -2.69, "r51": -2.69}, "electrons_parts_pm_per_V": {"r33": 3.02, "r23": -1.66, "r42": -1.63, "r13": -1.62, "r51": -1.59}, "ions_parts_pm_per_V": {"r33": 5.23, "r23": -2.28, "r42": -1.54, "r13": -1.08, "r51": -1.1}, "refractive_indices_for_light_polarised": {"along a": 2.601, "along b": 2.601, "along c": 2.622}}, "ground_state": {"method": "r²SCAN+rVV10", "program": "dft", "energy_above_hull_meV_per_atom": 29, "magnetic_order": "none"}, "notes_on_the_results": {"notes": ["The electrons' response keeps r²SCAN's own gap, which is about 0.9 eV on its k-mesh, though a mesh can miss the band edges. The cell is clamped, as above its acoustic resonances, so the part that a piezoelectric strain adds is left out.", "The product n³r is largest for about the same light and field as r.", "The ratio of n³r to the clamped permittivity along the field is largest for about the same light and field as r."]}, "run_times": {"this_property": ["r²SCAN DFPT Raman tensors and χ⁽²⁾ with their ground state (12 atoms, 4×4×4 k-mesh, 6×6×6 k-mesh for the density and further k-points of its own for the field's response): 16 min on 16 vCPUs (AMD EPYC).", "r²SCAN+rVV10 finite-difference Γ-point phonons with their ground state (12 atoms, 72 k-points): 3.8 min on 16 vCPUs (AMD EPYC).", "r²SCAN DFPT permittivity and Born charges with their ground state (12 atoms, 72 k-points, further k-points of its own for the field's response): 69 s on 16 vCPUs (AMD EPYC).", "Together these used 5.5 vCPU-hours."]}}